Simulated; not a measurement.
{"formula": "Sr3BiN", "space_group": "Pm-3m", "property": "relaxed structure and formation energy", "method": {"name": "r²SCAN+rVV10", "program": "our DFT code", "known_error": "On compounds with a large volume per atom in our tests, it missed measured formation enthalpies by 0.06 eV per atom and volumes by 1.7% on average."}, "notes": ["A learned potential took the relaxation's first steps, and DFT finished it. No distortion of lower symmetry was looked for, except any that an order of spins or orbitals brings, so the crystal may be unstable against one.", "The values with spin–orbit coupling rest on a further run, with no atom moved. All the others leave it out. In our tests on six compounds, our DFT code and VASP differed by 0.01 eV per atom on average in the coupling's effect on the formation energy.", "The hull is built from a list of measured and predicted phases of these elements, in the same method. Most of those were relaxed by a learned potential and then loosely by DFT, which in a few left the potential's cell as it was.", "Without spin–orbit coupling, which lowers free atoms of Tl, Pb, Bi and Po, the cohesive energy is too high.", "The formation energy is relative to fcc Sr (ferromagnetic in r²SCAN+rVV10, unlike the real metal; the moments lower it by about 8 meV per atom), rhombohedral Bi and N₂ molecules.", "Its two gaps alone don't show whether spin–orbit coupling has inverted the bands.", "Without spin–orbit coupling, the gap in r²SCAN+rVV10 of a compound of Pb, Bi or Po can be far wider than the real one, as it is in PbTe and Bi₂Te₃.", "With spin–orbit coupling a gap in r²SCAN+rVV10 is usually too narrow, unless the bands are inverted, so it needn't be nearer the real one than the gap without."], "caution": "Some of these results are doubtful; see the notes after them.", "structure": {"cell": {"a": 5.199}, "sites": [["Sr", "3c", 0, 0.5, 0.5], ["Bi", "1a", 0, 0, 0], ["N", "1b", 0.5, 0.5, 0.5]], "relaxed_in": "r²SCAN+rVV10", "before_relaxation": {"source": "a calculated one from the Materials Project", "space_group": "Pm-3m", "cell": {"a": 5.235}, "sites": [["Sr", "3c", 0, 0.5, 0.5], ["Bi", "1a", 0, 0, 0], ["N", "1b", 0.5, 0.5, 0.5]]}}, "values": {"formation_energy_eV_per_atom": -1.11, "energy_above_hull_meV_per_atom": 0, "cohesive_energy_eV_per_atom": 3.75, "band_gap_eV": 0.54, "gap_is_direct": true, "least_direct_gap_eV": 0.54, "density_g_per_cm3": 5.74, "volume_Å3_per_atom": 28.1, "magnetic_order": "none", "formation_energy_with_spin_orbit_eV_per_atom": -1.094, "band_gap_with_spin_orbit_eV": 0.33, "least_direct_gap_with_spin_orbit_eV": 0.33, "dimensions_of_bonding": 3, "is_polar": false, "nearest_neighbours_Å": {"Sr–N": 2.6, "Sr–Bi": 3.68}, "neighbours": {"Sr": "2 N at 2.60 Å (180° apart), 8 Sr at 3.68 Å and 4 Bi at 3.68 Å", "Bi": "12 Sr at 3.68 Å [cuboctahedron]", "N": "6 Sr at 2.60 Å [NSr₆ octahedron]"}, "lowest_mixture_of_other_formulas": [{"formula": "Sr9Bi3N2", "space_group": "P-3m1", "share_of_atoms": 0.8, "formation_energy_eV_per_atom": -0.955, "structure_is_from": "Alexandria"}, {"formula": "SrN2", "space_group": "I4/mmm", "share_of_atoms": 0.129, "formation_energy_eV_per_atom": -0.73, "structure_is_from": "the Materials Project"}, {"formula": "Sr3Bi2", "space_group": "R-3", "share_of_atoms": 0.071, "formation_energy_eV_per_atom": -1.116, "structure_is_by_analogy": true}], "energy_above_that_mixture_meV_per_atom": -173}, "measured": ["The measured optical gap is 0.89 eV, at an unstated temperature, by diffuse reflectance, on a powder, taken here to be of the form with space group Pm-3m (Gäbler et al., Zeitschrift für anorganische und allgemeine Chemie, 2004)."], "notes_on_the_results": {"notes": ["With a gap as narrow as this crystal's, r²SCAN+rVV10 can put the wrong valley lowest, as it does in Ge.", "Learned potentials relaxed some other structures of this formula and put them higher, and DFT didn't calculate them, so one may still be lower. The nearest is in space group P6_3/mmc, and is estimated to lie about 35 meV per atom higher.", "The relaxed crystal is itself among the listed phases, one from the Materials Project, and the Materials Project or the COD lists a sample in its space group.", "No moments survive from a start with parallel spins.", "The band gap is direct, at Γ."]}, "run_times": {"relaxation_and_ground_state": ["Our DFT code, r²SCAN+rVV10 single point, 3 runs (5 atoms): from 3 s (256 k-points) to 8 s (5×5×5 k-mesh) on 4 vCPUs, summing to 17 s.", "Our DFT code, r²SCAN+rVV10 relaxation (5 atoms, 128 k-points, 4 steps): 13 s on 4 vCPUs (Intel Xeon).", "Our DFT code, r²SCAN+rVV10 single point with band energies, 2 runs (5 atoms, 256 k-points): 3 s (bands at 2 k-points) and 4 s (bands at 44 k-points) on 4 vCPUs (AMD EPYC).", "Our DFT code, r²SCAN+rVV10+SOC single point with band energies (5 atoms, 5×5×5 k-mesh, bands at 7 k-points): 29 s on 4 vCPUs (Intel Xeon).", "Our DFT code, r²SCAN+rVV10+SOC single point with band energies (5 atoms, 5×5×5 k-mesh, with a search for the band edges): 20 s on 16 vCPUs (Intel Xeon).", "Together these used 9.7 vCPU-minutes."]}}